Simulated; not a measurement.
{"formula": "BaSe2F10", "space_group": "C2/c", "property": "lattice thermal conductivity", "of": {"temperature_K": 600}, "method": {"name": "the phonons' Boltzmann equation with three-phonon, four-phonon and isotope scattering, and wave-like tunnelling between branches, on forces from r²SCAN+rVV10", "program": "The DFT code, phono3py 4.13 and FourPhonon 1.3, with our own scripts for the force constants", "known_error": "In our tests near 300 K, some in PBEsol, crystals that were too anharmonic for this method or had imaginary modes came out at 0.3 to 4 times the measured value."}, "notes": ["The crystal is taken as perfectly ordered, and any mixing of its elements on one kind of site, as in a solid solution, would usually lower the conductivity, and greatly if their masses differ widely.", "An element's sites are numbered in the order in which the structure lists them.", "Wavevectors q are in the reciprocal axes of the conventional cell.", "The remaining notes are on the crystal's structure and ground state.", "The gap of a halide in r²SCAN+rVV10 is typically 25 to 35% too narrow, by our tests."], "caution": "Some of these results are doubtful; see the notes after them.", "structure": {"cell": {"a": 16.616, "b": 4.703, "c": 10.054, "beta": 112.97}, "sites": [["Ba", "4e", 0, 0.0431, 0.25], ["Se", "8f", 0.1563, 0.4237, 0.5705], ["F", "8f", 0.058, 0.2469, 0.5496], ["F", "8f", 0.0783, 0.4422, 0.8786], ["F", "8f", 0.112, 0.2989, 0.1521], ["F", "8f", 0.1699, 0.0979, 0.4744], ["F", "8f", 0.1985, 0.2433, 0.7399]], "relaxed_in": "r²SCAN+rVV10", "starting_structure": "a guess, made by putting other elements into another crystal's structure, and relaxing or resizing it with learned potentials"}, "values": {"conductivity_W_per_m_K": null}, "ground_state": {"method": "r²SCAN+rVV10", "program": "dft", "energy_above_hull_meV_per_atom": 0, "magnetic_order": "none"}, "notes_on_the_results": {"notes": ["The conductivity isn't settled, since at 600 K the calculated widths of its phonons are on average 11.1% of their frequencies, and we trust this perturbation theory only up to 8%. Without four-phonon scattering, whose calculated rates are unsure once they are so high, the mean width would be 6.8%. The fitted force constants give no imaginary phonon.", "Much of the heat would pass by tunnelling between modes, which this method overestimates in a crystal of weakly bound layers, chains or molecules. The solution itself came to 0.72 W/(m K), as a mean over directions. That and the figures below may be far off, and count as no values. In our tests, crystals that were too anharmonic mostly came out at 0.4 to 0.9 times their measured conductivities, but CuI at 4 times. The force constants were fitted to the forces in 70 randomly displaced supercells, with Born charges found by perturbation theory with r²SCAN.", "By direction, the solution came to 0.57 W/(m K) along a, 0.80 along b and 0.77 along c, and its principal values are 0.57, 0.80 and 0.81. The lowest lies 2° from a. The lowest isn't settled, since much of it is tunnelling between modes, which this method overestimates across weakly bound layers or chains.", "The heat capacity is 2.84 MJ/(m³ K). In displacements as large as classical thermal motion's, the cubic forces are 24% of the harmonic ones. The strongest bonds set that figure, which says little of a loosely held atom. Over all the modes, most of which carry little heat, the phonons' widths are on average 11.1% of their frequencies, and would be 6.8% without four-phonon scattering. Four-phonon collisions make 30% of the scattering of those that carry the heat.", "Half of the heat is carried by phonons below 45 cm⁻¹, and nine tenths below 490, in a spectrum that reaches 660. Half is carried by free paths of over 1.4 nm, in modes that hold 1.8% of the heat capacity. Half is carried by phonons that are faster than 1.5 km/s, and half by those that live longer than 0.93 ps. These medians follow whichever modes still carry the heat, so more scattering can raise them.", "By frequency, in steps of 100 cm⁻¹ from zero, the shares of the heat are 73, 5, 2, 6, 5 and 8%, with 1% above 600. By branch, counted from the lowest at each wavevector, the first 6 carry 18, 19, 13, 8, 3 and 2%, and the other 72 together 36%.", "These are the 8 modes with the largest shares of the heat on this mesh of 270 wavevectors, each with its number of equivalent wavevectors, its frequency, speed and lifetime, and their joint share: branch 3 at q = (0, 0, 1/5), ×2, 22 cm⁻¹, 2.9 km/s, 5.0 ps, 2.1%; branch 3 at q = (1/3, 0, −1/5), ×2, 25 cm⁻¹, 3.0 km/s, 4.2 ps, 1.9%; branch 3 at q = (1/3, 0, 0), ×2, 22 cm⁻¹, 2.8 km/s, 5.0 ps, 1.9%; branch 2 at q = (0, 1/9, 1/5), ×4, 20 cm⁻¹, 1.9 km/s, 5.1 ps, 1.7%; branch 3 at q = (0, 1/9, 0), ×2, 31 cm⁻¹, 3.8 km/s, 1.9 ps, 1.7%; branch 2 at q = (1/3, 0, 0), ×2, 12 cm⁻¹, 2.0 km/s, 6.9 ps, 1.4%; branch 1 at q = (1/3, 0, −1/5), ×2, 11 cm⁻¹, 1.5 km/s, 12 ps, 1.4%; branch 1 at q = (1/3, 0, 0), ×2, 11 cm⁻¹, 1.6 km/s, 11 ps, 1.4%. The modes nearest Γ also stand for the longer waves that the mesh misses, so their shares, and those of the lowest frequencies, depend on the mesh. The four-phonon rates are sampled at random, so the lifetime and share of a mode that is scattered mostly that way can be far off.", "It would be 20% higher without four-phonon scattering, the same with one isotope of each element, and the same by relaxation times, which treat every collision as resisting the flow. Tunnelling between modes gives 60% of it, or 0.44 W/(m K), which is left out of the shares of the heat above. Our own correction for the longest sound waves, which phono3py's mesh samples poorly, gives 5% of the conductivity. In grains of 100 nm, whose walls scatter every phonon, it is 0.71 W/(m K), or 99% as much. That includes 0.44 W/(m K) of tunnelling, which was calculated again with the walls' scattering added to the modes' widths. Of the heat in those grains, tunnelling aside, half is carried below 48 cm⁻¹ and nine tenths below 494, and the lowest three branches carry 48%. Tunnelling isn't calculated again for the mean values without four-phonon scattering and with one isotope of each element, but is held at 0.44 W/(m K).", "By the fitted force constants, the lowest optical mode at Γ is 35 cm⁻¹, with 40% of its kinetic energy on Ba, 32% on F (12% on F5 and 11% on F4) and 28% on Se; and the lowest mode of the waves that double the cell, at the zone-boundary point q = (1, 0, 0), is 23 cm⁻¹, moving the atoms mostly along c, with 40% of its kinetic energy on F, 32% on Ba and 28% on Se. Under 40 cm⁻¹ the fit can be off by tens of cm⁻¹, and can hide a weak instability. A mode can be low because its atoms are heavy, so these shares needn't show which atom is held most loosely.", "At 600 K its phonons are strongly damped. Heat then also shifts their frequencies, which is left out, and can change the value by a third or more.", "A separate calculation of its harmonic spectrum, by frozen waves, found no imaginary mode at its own wavevectors."]}, "run_times": {"this_property": ["Drawing of randomly displaced supercells: 3 s on 4 vCPUs (AMD EPYC).", "r²SCAN+rVV10 single point, 74 runs: from 9 s (78 atoms, 4 k-points) to 44 s (130 atoms, 8 k-points) on 16 vCPUs, summing to 23 min.", "r²SCAN DFPT permittivity and Born charges with their ground state (26 atoms, 36 k-points, further k-points of its own for the field's response): 18 s on 16 vCPUs (AMD EPYC).", "phono3py and FourPhonon, phonon Boltzmann transport with three-phonon scattering and randomly sampled four-phonon processes, after a fit of force constants to given forces (26 atoms, 270 three-phonon q-points): 8.5 min on 16 vCPUs (Intel Xeon).", "Together these used 8.6 vCPU-hours."]}}